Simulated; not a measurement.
{"material": "amorphous SiO₂/largely crystalline HfO₂ with an oxide layer of 50% Ra and 50% Yb", "family": "dipole layers between amorphous silica and largely crystalline hafnia", "design": {"dopant": "Yb", "codopant": "Ra", "share": 50}, "added_cations_1e14_per_cm2": {"Ra": 3.63, "Yb": 3.63}, "method": "Learned potentials made this structure. NEP89 quenched the two films, and PET-MAD relaxed them, and then, with every mass set to 25 u, melted the middle of the stack at 5000 K, held it at 3200 K for 4.5 ps, cooled it to 1400 K in 9 ps and then to 100 K, and relaxed it. r²SCAN in VASP at 420 eV (PAW, Γ point, dipole correction) then relaxed it for up to 12 steps, towards 0.12 eV/Å. Atoms tagged 0 stayed where the potentials put them, and those tagged 2 moved as one body. A threshold shift is the vacuum step of a blank, which is the same stack with a layer of HfO₂, less this stack's. The learned potential is poor for open 4f shells, so it melted Lu in place of Yb, and only the DFT relaxation tells the two apart. There Yb is trivalent, with its 4f electrons held in the core, so their levels are left out of the gap. Our DFT code has no PAW file of Eu, Gd or Yb with 4f in the core, so VASP calculated these cells. The undoped ones are our DFT code's.", "check_against_measurements": "This method missed its check: for six elements, differences between mean shifts were 0.32 V off, where 0.25 was allowed and predicting no change gives 0.44. That supports a large change's direction, and not its size. The other quantities are unchecked. No measured shift was compared for Ra. No measured shift was compared for Yb.", "limits": "There is no silicon channel, gate metal or fixed charge, and the layer was put at the interface by hand. The potentials have no explicit long-range electrostatics. PET-MAD's energies favour large dipoles more than r²SCAN's do, so it probably exaggerates differences between layers. The slab's free faces can set its gap. The melt's height is fixed by an assumed volume for each oxide, which the added thickness mostly repeats.", "note": "This is one small glass. Its step scatters from glass to glass by 0.6 to 1.2 V, depending on the layer, so only the mean of many is a prediction. A state's shares are of its weight inside VASP's PAW spheres, and another division would give other shares.", "zero_of_the_shifts": "The blank only adds HfO₂ to HfO₂, which should shift nothing, yet its vacuum step lies 0.26 ± 0.05 V from that of the stack with no layer, for an unknown cause. So the zero of these shifts is unsure by about that much, and those from the blank were mostly more negative than the measured ones.", "threshold_shift_of_all_cells_V": {"mean": -0.791, "standard_error": 0.085, "cells": 128, "mean_from_the_stack_with_no_layer": -0.526}, "r2SCAN": {"vacuum_step_hafnia_less_silica_eV": -0.71, "slab_gap_eV": 4.237, "highest_filled_state_shares": {"Si": 0.0, "O": 0.91, "Hf": 0.03, "Yb": 0.03, "Ra": 0.02}, "lowest_empty_state_shares": {"Si": 0.06, "O": 0.31, "Hf": 0.41, "Yb": 0.17, "Ra": 0.05}, "threshold_shift_V": -0.686, "largest_force_left_eV_per_angstrom": 0.259, "dopants": {"Ra": {"effective_coordination_number": 6.13, "oxygen_bond_angstrom": 2.865, "share_of_its_oxygens_on_Si": 0.26, "share_of_its_oxygens_on_Hf": 0.78}, "Yb": {"effective_coordination_number": 5.23, "oxygen_bond_angstrom": 2.207, "share_of_its_oxygens_on_Si": 0.43, "share_of_its_oxygens_on_Hf": 0.61}}, "Si_O_Si_bridges": 44, "oxygens_on_one_Si": 8, "O_O_bonds": 0}, "structure_from_the_learned_potentials": {"cell_angstrom": [10.5, 10.5, 30.0], "elements": "Si O O Si O O O O O O O O O O Si O O O O Si O Si O Si O O O Si O O Si O Si Si O O O O O Si O O Si Si Si Si Si O O O O O O Si Si O O O Si Si Si Si O O O O O O Si Si O O O O Hf O O Hf Hf O O Hf O O O O O Hf Hf O O Hf Hf O O Hf O O O O O Hf O O O Hf Hf Hf O O Hf O O O Hf O O O O O O O O Hf O Hf Hf Hf Hf O O O O O O O O Hf Hf Hf Hf O O O Yb O O Yb Yb O Ra O Ra Yb O O O O Ra O O Ra", "tags": "100111110011010010000000101011011001100100010100000110010011110011111001221221222221111112221121211121212221121212221122112211212111221212221111111111111111111111", "positions_angstrom": [[5.43, 5.123, 10.098], [6.033, 1.217, 6.518], [3.886, 8.082, 8.834], [3.256, 8.596, 13.703], [2.732, 3.379, 12.575], [0.617, 6.288, 12.095], [10.176, 0.287, 10.189], [6.8, 4.278, 10.683], [4.447, 2.524, 8.244], [1.002, 2.716, 5.481], [4.255, 4.096, 10.577], [7.787, 1.949, 11.446], [8.086, 0.843, 8.203], [1.573, 7.772, 10.023], [3.244, 1.565, 8.774], [6.092, 9.52, 8.05], [2.698, 7.532, 12.512], [9.304, 9.105, 8.252], [6.905, 5.936, 6.246], [1.547, 9.244, 6.085], [5.449, 5.414, 8.497], [9.769, 4.477, 8.713], [0.288, 3.91, 7.613], [2.596, 6.413, 6.208], [6.426, 10.474, 12.627], [10.462, 9.365, 5.806], [7.781, 10.006, 10.391], [6.982, 0.121, 7.22], [5.051, 5.39, 13.585], [3.071, 5.778, 15.239], [2.14, 1.703, 6.096], [1.006, 0.974, 12.603], [4.606, 6.241, 14.855], [4.805, 9.402, 9.021], [7.857, 9.764, 6.152], [8.951, 3.266, 9.442], [2.006, 8.882, 14.659], [8.753, 5.523, 8.023], [1.642, 5.239, 5.61], [3.579, 2.819, 11.343], [5.622, 3.816, 6.345], [9.032, 7.354, 6.189], [8.516, 5.862, 6.459], [7.73, 0.357, 11.767], [4.952, 2.414, 6.694], [0.049, 0.058, 11.803], [9.152, 8.893, 6.617], [4.192, 6.049, 6.188], [2.104, 0.169, 5.544], [2.278, 7.878, 5.503], [9.487, 4.816, 5.598], [2.712, 2.024, 10.212], [0.452, 8.952, 12.027], [5.515, 5.344, 6.861], [2.284, 7.912, 8.585], [5.019, 9.692, 10.615], [2.138, 6.531, 7.763], [2.01, 1.713, 7.732], [8.899, 10.331, 9.242], [1.348, 7.71, 11.592], [9.724, 5.736, 11.314], [8.143, 3.376, 10.83], [3.814, 0.082, 8.612], [1.738, 9.137, 7.688], [10.445, 5.308, 9.923], [9.063, 0.006, 12.618], [5.551, 6.43, 10.982], [4.643, 1.651, 11.812], [4.928, 0.065, 11.971], [0.465, 4.179, 6.023], [3.65, 2.209, 5.746], [3.841, 9.931, 12.995], [7.322, 10.129, 24.453], [2.075, 3.118, 24.47], [10.324, 10.019, 18.906], [2.075, 10.122, 24.458], [4.518, 6.615, 24.519], [2.262, 8.438, 20.455], [5.947, 3.118, 22.979], [9.762, 3.122, 24.516], [7.322, 3.125, 24.446], [0.702, 10.123, 22.986], [9.764, 6.625, 24.51], [3.668, 9.573, 19.639], [9.149, 5.257, 19.632], [6.458, 8.878, 16.597], [2.799, 3.229, 16.533], [1.577, 4.759, 16.521], [4.758, 6.42, 19.369], [2.074, 6.625, 24.469], [4.518, 3.112, 24.514], [0.704, 3.124, 22.995], [2.132, 5.065, 20.444], [0.517, 1.338, 18.69], [10.087, 4.872, 22.701], [6.874, 7.08, 17.213], [2.111, 8.37, 22.506], [6.175, 10.055, 20.909], [1.197, 5.01, 18.63], [10.267, 3.854, 16.882], [7.359, 8.372, 22.501], [7.37, 4.69, 20.284], [10.085, 8.374, 22.695], [6.216, 8.075, 18.953], [2.114, 4.875, 22.513], [8.617, 8.373, 24.083], [3.366, 1.365, 24.092], [6.997, 1.34, 20.194], [0.86, 6.659, 20.761], [7.36, 4.88, 22.497], [4.975, 9.611, 17.95], [4.518, 10.115, 24.517], [1.142, 8.29, 18.785], [9.764, 10.123, 24.509], [8.614, 1.373, 24.08], [7.358, 1.373, 22.495], [8.732, 6.382, 16.977], [8.15, 2.848, 19.454], [10.086, 1.376, 22.696], [4.831, 1.366, 22.695], [8.485, 10.44, 19.84], [0.808, 6.717, 16.738], [4.836, 4.869, 22.704], [3.366, 8.365, 24.092], [6.066, 3.108, 20.847], [10.283, 6.626, 18.569], [8.614, 4.872, 24.084], [7.489, 8.584, 20.422], [5.948, 10.118, 22.984], [0.89, 9.96, 20.769], [9.025, 4.312, 11.894], [3.439, 6.775, 20.78], [2.11, 1.377, 22.507], [4.834, 8.366, 22.701], [6.421, 5.361, 18.577], [7.324, 6.624, 24.463], [3.802, 4.643, 19.379], [0.705, 6.623, 22.992], [5.953, 6.619, 22.989], [3.37, 4.866, 24.097], [9.065, 4.878, 15.462], [7.689, 3.621, 15.455], [6.376, 6.55, 20.871], [9.031, 8.091, 19.206], [6.938, 5.84, 12.495], [8.263, 6.257, 14.215], [3.95, 7.548, 17.891], [2.222, 5.201, 13.322], [2.122, 8.467, 16.829], [3.507, 10.218, 16.832], [9.459, 8.53, 14.672], [5.634, 6.034, 16.079], [1.678, 1.279, 15.155], [10.187, 3.269, 18.986], [1.021, 3.363, 20.785], [0.174, 9.702, 16.893], [0.623, 4.721, 14.628], [5.776, 0.932, 18.609], [3.01, 1.603, 19.949], [8.591, 6.815, 11.427], [4.464, 7.833, 14.457], [5.547, 3.226, 16.844]]}, "structure_after_r2SCAN": {"cell_angstrom": [10.5, 10.5, 30.0], "elements": "Si O O Si O O O O O O O O O O Si O O O O Si O Si O Si O O O Si O O Si O Si Si O O O O O Si O O Si Si Si Si Si O O O O O O Si Si O O O Si Si Si Si O O O O O O Si Si O O O O Hf O O Hf Hf O O Hf O O O O O Hf Hf O O Hf Hf O O Hf O O O O O Hf O O O Hf Hf Hf O O Hf O O O Hf O O O O O O O O Hf O Hf Hf Hf Hf O O O O O O O O Hf Hf Hf Hf O O O Yb O O Yb Yb O Ra O Ra Yb O O O O Ra O O Ra", "tags": "100111110011010010000000101011011001100100010100000110010011110011111001221221222221111112221121211121212221121212221122112211212111221212221111111111111111111111", "positions_angstrom": [[5.473, 5.198, 10.109], [6.033, 1.217, 6.518], [3.886, 8.082, 8.834], [3.331, 8.755, 13.588], [2.9, 3.358, 12.627], [0.707, 6.318, 12.043], [10.2, 0.309, 10.154], [6.809, 4.325, 10.706], [4.447, 2.524, 8.244], [1.002, 2.716, 5.481], [4.247, 4.222, 10.584], [7.816, 2.007, 11.463], [8.086, 0.843, 8.203], [1.552, 7.816, 10.004], [3.244, 1.565, 8.774], [6.092, 9.52, 8.05], [2.756, 7.656, 12.441], [9.304, 9.105, 8.252], [6.905, 5.936, 6.246], [1.547, 9.244, 6.085], [5.449, 5.414, 8.497], [9.769, 4.477, 8.713], [0.288, 3.91, 7.613], [2.596, 6.413, 6.208], [6.463, 10.532, 12.615], [10.462, 9.365, 5.806], [7.806, 10.046, 10.404], [6.982, 0.121, 7.22], [5.086, 5.555, 13.428], [3.226, 6.039, 15.133], [2.14, 1.703, 6.096], [1.062, 1.062, 12.502], [4.754, 6.456, 14.712], [4.805, 9.402, 9.021], [7.857, 9.764, 6.152], [8.923, 3.296, 9.442], [2.121, 9.056, 14.576], [8.753, 5.523, 8.023], [1.642, 5.239, 5.61], [3.658, 2.872, 11.308], [5.622, 3.816, 6.345], [9.032, 7.354, 6.189], [8.516, 5.862, 6.459], [7.78, 0.416, 11.774], [4.952, 2.414, 6.694], [0.084, 0.112, 11.772], [9.152, 8.893, 6.617], [4.192, 6.049, 6.188], [2.104, 0.169, 5.544], [2.278, 7.878, 5.503], [9.487, 4.816, 5.598], [2.744, 2.084, 10.204], [0.473, 9.008, 12.026], [5.515, 5.344, 6.861], [2.284, 7.912, 8.585], [5.075, 9.699, 10.592], [2.138, 6.531, 7.763], [2.01, 1.713, 7.732], [8.913, 10.34, 9.242], [1.363, 7.775, 11.581], [9.827, 5.759, 11.258], [8.155, 3.432, 10.852], [3.814, 0.082, 8.612], [1.738, 9.137, 7.688], [10.544, 5.263, 9.889], [9.118, 0.071, 12.604], [5.666, 6.541, 10.916], [4.804, 1.736, 11.628], [5.002, 0.151, 11.893], [0.465, 4.179, 6.023], [3.65, 2.209, 5.746], [3.842, 10.115, 12.877], [7.659, 10.422, 24.268], [2.411, 3.411, 24.285], [10.611, 10.301, 18.794], [2.411, 10.415, 24.273], [4.854, 6.908, 24.334], [2.546, 8.704, 20.284], [6.283, 3.411, 22.794], [10.098, 3.414, 24.331], [7.658, 3.418, 24.262], [1.038, 10.416, 22.802], [10.1, 6.918, 24.325], [3.962, 9.777, 19.426], [9.427, 5.535, 19.487], [6.745, 9.117, 16.405], [3.012, 3.506, 16.428], [1.798, 5.01, 16.404], [5.054, 6.687, 19.213], [2.411, 6.918, 24.284], [4.854, 3.406, 24.329], [1.04, 3.417, 22.81], [2.43, 5.355, 20.275], [0.772, 1.617, 18.57], [10.424, 5.165, 22.516], [7.069, 7.302, 17.017], [2.447, 8.663, 22.322], [6.482, 10.348, 20.742], [1.476, 5.332, 18.486], [10.46, 4.198, 16.806], [7.695, 8.665, 22.317], [7.653, 4.96, 20.098], [10.422, 8.667, 22.51], [6.506, 8.346, 18.766], [2.45, 5.168, 22.329], [8.953, 8.666, 23.899], [3.703, 1.658, 23.907], [7.268, 1.618, 19.992], [1.172, 6.94, 20.636], [7.697, 5.173, 22.313], [5.259, 9.865, 17.766], [4.854, 10.408, 24.332], [1.417, 8.518, 18.64], [10.1, 10.416, 24.325], [8.95, 1.666, 23.896], [7.694, 1.666, 22.31], [8.937, 6.682, 16.806], [8.432, 3.131, 19.298], [10.422, 1.669, 22.512], [5.167, 1.659, 22.51], [8.738, 10.722, 19.612], [1.007, 6.985, 16.57], [5.172, 5.162, 22.519], [3.703, 8.658, 23.907], [6.37, 3.385, 20.683], [10.522, 6.896, 18.401], [8.95, 5.165, 23.899], [7.759, 8.867, 20.234], [6.284, 10.412, 22.799], [1.22, 10.242, 20.604], [9.074, 4.379, 11.876], [3.728, 7.058, 20.595], [2.447, 1.67, 22.322], [5.171, 8.659, 22.516], [6.698, 5.627, 18.406], [7.66, 6.917, 24.278], [4.099, 4.915, 19.223], [1.041, 6.916, 22.807], [6.289, 6.912, 22.804], [3.706, 5.159, 23.912], [9.33, 5.139, 15.303], [7.962, 3.895, 15.25], [6.667, 6.834, 20.696], [9.338, 8.369, 19.104], [7.088, 6.02, 12.439], [8.482, 6.498, 14.042], [4.288, 7.75, 17.675], [2.474, 5.286, 13.209], [2.38, 8.708, 16.708], [3.788, 10.406, 16.645], [9.624, 8.844, 14.811], [5.875, 6.248, 15.841], [1.878, 1.494, 15.034], [10.474, 3.54, 18.861], [1.337, 3.661, 20.623], [0.467, 9.991, 16.82], [0.865, 4.866, 14.506], [6.046, 1.187, 18.422], [3.295, 1.867, 19.747], [8.693, 6.842, 11.216], [4.614, 8.04, 14.279], [5.794, 3.488, 16.686]]}, "run_times": ["melt and quench of 2 cells with the learned potential PET-MAD, 64 runs (162 atoms): 2,057 to 6,083 s each on 4 vCPUs (AMD EPYC, Intel Xeon).", "r²SCAN relaxation in VASP, 128 runs (162 atoms): 1,213 to 7,098 s each on 16 vCPUs (AMD EPYC, Intel Xeon).", "HSE06 single point in VASP, 4 runs (162 atoms): 1,849 to 2,240 s each on 16 vCPUs (AMD EPYC, Intel Xeon)."]}